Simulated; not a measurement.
{"formula": "Sr7Y6SF30", "space_group": "R-3", "property": "band gap", "method": {"name": "HSE06, without phonons or spin–orbit coupling, but for the values that name the coupling", "program": "dft"}, "notes": ["Coordinates of k are in the reciprocal axes of the conventional cell."], "structure": {"cell": {"a": 14.441, "c": 9.834}, "sites": [["Sr", "3a", 0, 0, 0], ["Sr", "18f", 0.0116, 0.4353, 0.6718], ["Y", "18f", 0.052, 0.8684, 0.3268], ["S", "3b", 0, 0, 0.5], ["F", "18f", 0.0235, 0.4426, 0.9242], ["F", "18f", 0.0286, 0.4263, 0.4212], ["F", "18f", 0.0393, 0.9002, 0.7514], ["F", "18f", 0.051, 0.8655, 0.0875], ["F", "18f", 0.057, 0.2305, 0.5029]], "relaxed_in": "r²SCAN", "starting_structure": "a guess, made by putting other elements into another crystal's structure, and relaxing or resizing it with learned potentials"}, "values": {"band_gap_eV": 6.75, "gap_type": "direct", "valence_top_at": "Γ", "conduction_bottom_at": "Γ", "least_direct_gap_eV": 6.75, "band_gap_with_spin_orbit_eV": 6.73}, "ground_state": {"method": "r²SCAN", "program": "dft", "energy_above_hull_meV_per_atom": 0, "band_gap_eV": 5.89, "magnetic_order": "none"}, "notes_on_the_results": {"notes": ["The valence bands are as high at the zone-boundary point k = (0.5, 0, 0.5), to within 0.01 eV.", "The gap with spin–orbit coupling is HSE06's, less the 0.02 eV that the coupling takes from the gap in r²SCAN on this structure.", "The remaining notes are on the crystal's structure and ground state.", "The crystal's relaxation began in space group R3 with 44 atoms in the primitive cell, and ended within 0.03 Å of the higher symmetry of space group R-3."], "on_the_method": {"known_error": "In our tests on 19 halides to which it gave over 6 eV, HSE06 was 2 eV narrower than the measured gap on average."}}, "run_times": {"this_property": ["HSE06 single point with band energies (44 atoms, 3×3×3 k-mesh, bands at 3 k-points): 61 s on 32 vCPUs (AMD EPYC).", "r²SCAN+SOC single point with band energies (44 atoms, 3×3×3 k-mesh, with a search for the band edges over many further k-points): 49 s on 16 vCPUs (AMD EPYC).", "Together these used 46 vCPU-minutes.", "Of these, the runs added for a study of the band edges with spin–orbit coupling (methods run: r²SCAN+SOC) used 13 vCPU-minutes.", "A calculation may also rest on runs that weren't added for it."]}}